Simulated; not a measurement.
{"formula": "PdS2", "space_group": "Pbca", "property": "dielectric response", "method": {"name": "r²SCAN perturbation theory for the field, and r²SCAN+rVV10 finite displacements for the vibrations, at 0 K", "program": "dft", "known_error": "In our tests against measurements, in r²SCAN, electronic permittivities were typically 5% off (81 crystals)."}, "caution": "The crystal's structure or ground state is in some doubt; see the notes after the results.", "structure": {"cell": {"a": 5.479, "b": 5.562, "c": 7.512}, "sites": [["Pd", "4a", 0, 0, 0], ["S", "8c", 0.1049, 0.1104, 0.4175]], "relaxed_in": "r²SCAN+rVV10", "starting_structure": "a measured one from the Crystallography Open Database"}, "values": {"static_permittivity": null, "electronic_permittivity": null, "ionic_permittivity": null, "refractive_index": null, "principal_refractive_indices": null, "birefringence": null, "reflectance_below_the_gap": null, "electronic_polarisability_Å3_per_formula_unit": null, "static_permittivity_tensor": null, "electronic_permittivity_tensor": null, "born_charges_e": null, "infrared_active_frequencies_cm-1": null, "permittivity_that_each_adds": null, "other_optical_frequencies_cm-1": null, "highest_polar_longitudinal_frequency_cm-1": null}, "ground_state": {"method": "r²SCAN+rVV10", "program": "dft", "energy_above_hull_meV_per_atom": 0, "magnetic_order": "none"}, "notes_on_the_results": {"notes": ["The numbers that follow are only as calculated, and are too unsure to count as results. In r²SCAN+rVV10 the gap is only 0.07 eV, which is too small for us to rely on the response to a field.", "Electronic permittivity ε∞, with the ions held: 15.66 along a, 15.34 along b and 6.54 along c, with a mean of 12.51. Well below the gap and above the vibrations, the mean gives a refractive index of 3.537, and the birefringence is 1.400. Light that passes straight through the layers has indices of 3.917 and 3.957, which differ by 0.040.", "Born charges in e, as means over directions: Pd −0.36 (principal values −0.75, −0.65 and +0.30), S +0.18 (principal values −0.41, −0.10 and +1.05).", "Static permittivity, with the ions free and the cell held: 16.5 along a, 16.3 along b and 6.78 along c, with a mean of 13.2. Of the 0.67 that the ions add to the mean permittivity, 0.19 comes from the vibration at 180 cm⁻¹ (kinetic energy 64% S and 36% Pd), 0.16 from that at 158 cm⁻¹ (76% Pd and 24% S) and 0.09 from that at 292 cm⁻¹ (73% S and 27% Pd). The polar vibrations' mean frequency, weighted by what each adds and taken over inverse squares, is 74 cm⁻¹.", "Optical vibrations at Γ, without the longitudinal shift, run from 25 to 476 cm⁻¹, and number 33. The lowest optical vibration's kinetic energy is 64% Pd and 36% S, and the highest one's 100% S. With the field that a long polar wave brings, the polar vibrations reach 338 cm⁻¹ at most, so the highest frequency is still the 476 of one that isn't polar.", "The remaining notes are on the crystal's structure and ground state.", "Learned potentials relaxed some other structures of this formula and put them higher, and DFT didn't calculate them, so one may still be lower.", "In r²SCAN+rVV10, a gap as narrow as this crystal's is often half the real one, or less."]}, "run_times": {"this_property": ["r²SCAN+rVV10 finite-difference Γ-point phonons with their ground state (12 atoms, 96 k-points): 1.8 min on 16 vCPUs (AMD EPYC).", "r²SCAN DFPT permittivity and Born charges with their ground state (12 atoms, 96 k-points, 384-point k-mesh for the field's response in a reduced basis): 1.8 min on 16 vCPUs (Intel Xeon).", "Together these used 57 vCPU-minutes."]}}